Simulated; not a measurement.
{"formula": "Sr2PdSnO6", "space_group": "P2_1/c", "property": "effective masses", "method": {"name": "r²SCAN without spin–orbit coupling or phonons, as the bare bands' conductivity masses, averaged over each edge's carriers at 300 K", "program": "The DFT code and BoltzTraP2 26.3.1"}, "notes": ["A carrier's mass is the harmonic mean over directions.", "The distance to the next band is the least at one k-point, among the states within 0.1 eV of the edge.", "Spin–orbit coupling on its heavy atoms can change the masses markedly.", "Coordinates of k are in the reciprocal axes of the conventional cell.", "The remaining notes are on the crystal's structure and ground state.", "The gap of an oxide of Zn, Cd, In or tetravalent Sn in r²SCAN is often half the real one."], "caution": "Some of these results are doubtful; see the notes after them.", "structure": {"cell": {"a": 5.669, "b": 5.641, "c": 9.771, "beta": 125.28}, "sites": [["Sr", "4e", 0.2433, 0.0301, 0.7491], ["Pd", "2a", 0, 0, 0], ["Sn", "2d", 0.5, 0, 0.5], ["O", "4e", 0.1774, 0.2188, 0.4631], ["O", "4e", 0.2432, 0.715, 0.4626], ["O", "4e", 0.318, 0.0104, 0.2476]], "relaxed_in": "r²SCAN", "starting_structure": "a calculated one from the Alexandria database"}, "values": {"electron_mass_mₑ": 1.2, "electron_masses_by_direction_mₑ": {"along b": 1.1, "normal to the ab plane": 1.3, "along a": 1.3}, "electron_density_of_states_mass_mₑ": 2.3, "effective_density_of_conduction_states_at_300_K_per_cm3": 8.6e+19, "conduction_bottom_at": "Γ", "distance_to_the_next_conduction_band_eV": 0.0, "hole_mass_mₑ": 2.5, "hole_masses_by_direction_mₑ": {"at 10° from a": 2.3, "along b": 2.4, "at 10° from the normal to the ab plane": 3.0}, "hole_density_of_states_mass_mₑ": 4.5, "effective_density_of_valence_states_at_300_K_per_cm3": 2.4e+20, "valence_top_at": "zone-boundary point k = (0.5, 0.5, −0.5)", "distance_to_the_next_valence_band_eV": 0.0}, "ground_state": {"method": "r²SCAN", "program": "dft", "energy_above_hull_meV_per_atom": 31, "magnetic_order": "none"}, "notes_on_the_results": {"notes": ["Two bands meet at the valence top, to within 5 meV.", "The gap of these bands, 0.94 eV, is well under HSE06's with spin–orbit coupling, 1.97, so their edges may be other states than the real ones, or have other shapes."], "on_the_method": {"known_error": "These bands' gap is far from HSE06's, which our tests don't cover, and a light band's mass can then be off by a factor of two or more."}}, "run_times": {"this_property": ["r²SCAN single point with band energies, 5 runs (20 atoms, 96 k-points): from 9 s (bands at 67 k-points) to 25 s (bands at 320 k-points) on 16 vCPUs (AMD EPYC), summing to 89 s.", "BoltzTraP2, band interpolation and Boltzmann transport (20 atoms, 6 bands, 582 irreducible k-points): 8 s on 4 vCPUs (AMD EPYC).", "Together these used 24 vCPU-minutes."]}}